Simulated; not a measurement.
{"molecule": "H2O", "what": "The cross section and rate for the ionisation of water by electrons, with its polarisability, in the gas", "formula": "H2O", "about": "Each species is calculated as one molecule in vacuum, in its lowest form found. Molecules are chosen to fill series, and some have never been made.", "series": ["The ions of the hydroxyl compounds ROH, in the gas", "The ions of the compounds HOX, in the gas", "The ions of MH2, in the gas", "The ions of OHX, in the gas", "The ions of OX2, in the gas", "The ions of OH₂₋ₙFₙ, in the gas", "The ions of OH₂₋ₙClₙ, in the gas", "The ions of OH₂₋ₙBrₙ, in the gas"], "method": {"structure": "The lowest form found of the neutral, a singlet, from starts that the learned potential OrbMol-v2 proposed. It was relaxed in ωB97X-D3(BJ), in PySCF.", "cross_section": "The binary-encounter-Bethe (BEB) model of Kim and Rudd (Phys. Rev. A 50, 3954), a formula with no fitted constant, on the binding and kinetic energies of Hartree–Fock orbitals from PySCF 2.15.1. Those are in def2-TZVP. The level with the largest share (100%) of the orbital that ωB97X-D3(BJ)'s ion lacks is moved to ωB97M-V's vertical ionisation energy, as is any that lies above that, and the others keep Hartree–Fock's energies, which are often too deep. The rates depend strongly on those levels, so they're rougher than the peak. It's the total over all the ions that a collision gives, but leaves out excitation followed by autoionisation. Orbitals of like energies are listed together.", "on_G₀W₀'s_levels": "The same sum, on ωB97X-D3(BJ)'s orbitals in that basis, with their binding energies from PySCF's G₀W₀ (density-fitted, by analytic continuation), and with no level moved. Each estimates a band of the photoelectron spectrum, without spin–orbit coupling, though beyond about 20 eV a real band often breaks up into satellites. Levels that DFT puts deeper than 40 eV only keep DFT's energies, and are marked so. A level's make-up is Löwdin's, in the free atoms' orbitals.", "dipole_and_polarisability": "ωB97M-V without its VV10 term, in PySCF, with all electrons in x2c-TZVPPall and diffuse functions. The polarisability is the electronic part alone, from the dipole in small static fields."}, "checks_against_measurements": ["On 13 measured peak cross sections of main-group molecules (etchants, CO2 and halides of Si, Ga, Ge and Sn), BEB on Hartree–Fock's levels is off by a mean of 1.54 Å² (20.6%), and it misses the limits that were set beforehand (20% in values, 50% in their differences, and 85% of those with the right sign). Its mean signed error is -9.8%, and its largest is 3.71 Å². Its differences between related molecules are 38% off, and 10 of the 11 that are clearly not zero have the right sign. On those 13, BEB on G₀W₀'s levels is off by 22.7%, and misses the limits too. On 7 more (alcohols, oxides of nitrogen and C2H2), which are too few to judge, the two are off by 12.5% and 20.6%, or 16.1% and 19.5% with a rough value for SiMe4.", "The rates, and the cross sections away from the peak, aren't checked.", "On 240 measured photoelectron bands up to 20 eV, of 50 small closed-shell molecules with no metal (matched in order), G₀W₀ is off by a mean of 0.24 eV (1.6%) and at most 1.0 eV, which passes the limit of 3% that was set beforehand. On 58 measured first bands of closed shells, many with heavy atoms, G₀W₀ is off by a mean of 0.15 eV (1.3%) and at most 0.5 eV, which passes the limit of 3% that was set beforehand. Radicals' aren't checked.", "On 16 measured polarisabilities (of hydrides, halides, three metallocenes and OsO4), ωB97M-V is off by a mean of 0.31 Å³ (3.6%), which passes the limit of 6% that was set beforehand, as do its trends. Its mean signed error is -2.2%, and its largest is 0.93 Å³. Its differences between related molecules are 11% off, and 23 of the 23 that are clearly not zero have the right sign."], "vertical_ionisation_energy_eV": {"ωB97M-V": 12.65, "PBE0-D3(BJ)": 12.58, "r²SCAN-D4": 12.54, "B2GP-PLYP-D3(BJ)": 12.65, "CCSD(T)": 12.71}, "Hartree–Fock_orbitals_[binding_eV,kinetic_eV,electrons]": [[13.8, 61.3, 2, "moved to the ionisation energy"], [15.8, 58.6, 2], [19.4, 48.4, 2], [36.7, 71.2, 2], [559.5, 794.4, 2]], "BEB_cross_section_Å²": {"15 eV": 0.119, "20 eV": 0.503, "30 eV": 1.27, "50 eV": 2.01, "70 eV": 2.28, "100 eV": 2.36, "200 eV": 2.03, "500 eV": 1.27, "1000 eV": 0.79}, "its_peak": {"eV": 95, "Å²": 2.36}, "BEB_rate_coefficient_for_Maxwellian_electrons_m³_per_s": {"kT = 2 eV": {"value": 1.6e-17, "with_the_methods'_highest_and_lowest_ionisation_energies": [1.6e-17, 1.8e-17]}, "kT = 3 eV": {"value": 2e-16, "with_the_methods'_highest_and_lowest_ionisation_energies": [2e-16, 2.1e-16]}, "kT = 5 eV": {"value": 1.8e-15, "with_the_methods'_highest_and_lowest_ionisation_energies": [1.8e-15, 1.9e-15]}, "kT = 10 eV": {"value": 1.2e-14, "with_the_methods'_highest_and_lowest_ionisation_energies": [1.2e-14, 1.2e-14]}}, "on_G₀W₀'s_levels": {"G₀W₀_levels_[binding_eV,kinetic_eV,electrons,make-up]": [[12.6, 61.6, 2, "100% O 2p"], [14.8, 60.4, 2, "82% O 2p"], [19.0, 49.5, 2, "68% O 2p, 29% H 1s"], [32.5, 71.5, 2, "70% O 2s, 26% H 1s"], [522.8, 793.8, 2, "100% O 1s", "DFT's"]], "BEB_cross_section_Å²": {"15 eV": 0.128, "20 eV": 0.568, "30 eV": 1.35, "50 eV": 2.14, "70 eV": 2.42, "100 eV": 2.48, "200 eV": 2.13, "500 eV": 1.33, "1000 eV": 0.827}, "its_peak": {"eV": 94, "Å²": 2.49}, "BEB_rate_coefficient_for_Maxwellian_electrons_m³_per_s": {"kT = 2 eV": 1.8e-17, "kT = 3 eV": 2.2e-16, "kT = 5 eV": 2e-15, "kT = 10 eV": 1.3e-14}, "agreement": "Its first level, at 12.63 eV, is within 1% of ωB97M-V's vertical ionisation energy. Its peak is 5% above that on Hartree–Fock's levels, and its rate at kT = 3 eV is 11% above theirs."}, "in_ωB97M-V": {"dipole_moment_D": 1.89, "mean_polarisability_Å³": 1.37}, "atoms_in_ωB97X-D3(BJ)_Å": "O 0.000 0.000 0.000; H -0.761 -0.587 -0.006; H 0.765 -0.581 -0.026", "run_times": ["ωB97X-D3(BJ) relaxations of a neutral species, with its vibrations, and its single points in four functionals and with spin–orbit coupling, and its ions at that structure, its Hartree–Fock orbitals and its dipole in small fields, in PySCF (3 atoms): 22 s on 4 vCPUs (AMD EPYC).", "ωB97X-D3(BJ) single points of a neutral and its cation, with the neutral's Hartree–Fock orbitals and G0W0 levels, in PySCF (3 atoms): 8 s on 4 vCPUs (AMD EPYC)."]}